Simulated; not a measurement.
{"formula": "KAgClF", "space_group": "P6_3mc", "property": "effective masses", "method": {"name": "r²SCAN+rVV10 without spin–orbit coupling or phonons, as the bare bands' conductivity masses, averaged over each edge's carriers at 300 K", "program": "The DFT code and BoltzTraP2 26.3.1", "known_error": "In our tests against HSE06 with spin–orbit coupling, r²SCAN's mean masses were 8% off for the electrons of 12 semiconductors and 13% off for the holes of nine, which were mostly too light."}, "notes": ["A carrier's mass is the harmonic mean over directions.", "The distance to the next band is the least at one k-point, among the states within 0.1 eV of the edge.", "Spin–orbit coupling splits a degenerate valence top, and can make the holes' density-of-states mass lighter.", "The remaining notes are on the crystal's structure and ground state.", "r²SCAN+rVV10 puts Cu's and Ag's filled d levels too high, so such a compound's gap is typically 1 to 2 eV too narrow, and can close."], "structure": {"cell": {"a": 4.344, "c": 10.921}, "sites": [["K", "2b", "1/3", "2/3", 0], ["Ag", "2a", 0, 0, 0.2486], ["Cl", "2b", "1/3", "2/3", 0.3037], ["F", "2a", 0, 0, 0.0397]], "relaxed_in": "r²SCAN+rVV10", "starting_structure": "a calculated one from the Alexandria database"}, "values": {"electron_mass_mₑ": 0.43, "electron_masses_by_direction_mₑ": {"in the ab plane": 0.38, "along c": 0.59}, "electron_density_of_states_mass_mₑ": 0.43, "effective_density_of_conduction_states_at_300_K_per_cm3": 7.1e+18, "conduction_bottom_at": "Γ", "distance_to_the_next_conduction_band_eV": 0.78, "hole_mass_mₑ": 1.7, "hole_masses_by_direction_mₑ": {"in the ab plane": 1.1, "along c": 31}, "hole_density_of_states_mass_mₑ": 4.4, "effective_density_of_valence_states_at_300_K_per_cm3": 2.3e+20, "valence_top_at": "Γ", "distance_to_the_next_valence_band_eV": 0.0}, "ground_state": {"method": "r²SCAN+rVV10", "program": "dft", "energy_above_hull_meV_per_atom": 73, "magnetic_order": "none"}, "notes_on_the_results": {"notes": ["Two bands meet at the valence top, to within 5 meV."]}, "run_times": {"this_property": ["r²SCAN+rVV10 single point with band energies, 2 runs (8 atoms, 81 k-points): 15 s (bands at 58 k-points) and 17 s (bands at 42 k-points) on 4 vCPUs (Intel Xeon).", "r²SCAN+rVV10 single point with band energies, 3 runs (8 atoms, 81 k-points): from 12 s (bands at 177 k-points) to 21 s (bands at 320 k-points) on 16 vCPUs (Intel Xeon), summing to 51 s.", "BoltzTraP2, band interpolation and Boltzmann transport (8 atoms, 8 bands, 257 irreducible k-points): 4 s on 4 vCPUs (AMD EPYC).", "Together these used 16 vCPU-minutes."]}}